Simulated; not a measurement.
{"formula": "FeWO4", "space_group": "P2/c", "property": "a calculation that gave no result", "of": "relaxed structure and ground state", "method": {"name": "r²SCAN", "program": "ABINIT 10.8.3", "in_general": "The crystal is relaxed with density functional theory in ABINIT, a plane-wave PAW code, using r²SCAN, a meta-GGA functional, with spin. DFT starts from a learned potential's guess (PET-MAD or PET-OMat) where that lies near the starting structure, and from the starting structure too where the guess goes far. A few collinear magnetic orders are tried wherever a moment survives, and the relaxation keeps the starting symmetry unless such an order lowers it. All this is at 0 K, for perfectly ordered crystals, without zero-point energy, spin–orbit coupling, a Hubbard U or long-range dispersion forces. ABINIT's PAW files are the JTH set, which was made with PBE."}, "notes": ["Its times may leave out other runs that it had begun."], "structure": {"relaxed_in": null, "starting_structure": "a measured one from the Crystallography Open Database", "before_relaxation": {"space_group": "P2/c", "cell": {"a": 4.73, "b": 5.703, "c": 4.952, "beta": 90}, "sites": [["Fe", "2e", 0, 0.1744, 0.25], ["W", "2f", 0.5, 0.6799, 0.25], ["O", "4g", 0.2462, 0.1256, 0.6096], ["O", "4g", 0.2841, 0.395, 0.066]]}}, "notes_on_the_results": {"notes": ["Our own script stopped ABINIT's run of band energies, because its log had been silent for 30 minutes. But ABINIT logs only the first k-point of such a run, so it was probably still working. That is listed as an error, though the stop was ours."]}, "run_times": {"this_calculation": ["ABINIT, r²SCAN single point, 17 runs: from 2.5 min (12 atoms, 96 k-points, light settings) to 6.9 h (24 atoms, 48 k-points, spin-polarised, light settings) on 16 vCPUs, summing to 28 h.", "The learned potential PET-OMat, finite-difference Hessian to precondition DFT's relaxation, 4 runs: from 8 s (12 atoms) to 10 s (24 atoms) on 4 vCPUs (AMD EPYC), summing to 36 s.", "ABINIT, r²SCAN relaxation, 4 runs (spin-polarised): from 38 min (12 atoms, 144 k-points, 4 steps) to 2.0 h (24 atoms, 36 k-points, 6 steps) on 16 vCPUs, summing to 5.3 h.", "ABINIT, r²SCAN single point, with its SCF unconverged (24 atoms, 54 k-points, spin-polarised, light settings): 7.5 h on 16 vCPUs (AMD EPYC).", "ABINIT, check of an input that wasn't run, unfinished: 2 s on 16 vCPUs (AMD EPYC).", "ABINIT, r²SCAN single point, unfinished, 5 runs (spin-polarised, light settings): from 8.0 h (24 atoms, 54 k-points) to 8.0 h (24 atoms, 48 k-points) on 16 vCPUs (AMD EPYC), summing to 40 h.", "ABINIT, r²SCAN single point with band energies, unfinished (24 atoms, 90 k-points, spin-polarised): 5.2 h on 16 vCPUs (AMD EPYC).", "Together these used 1382 vCPU-hours."]}}